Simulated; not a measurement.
{"material": "amorphous C₅₇Si₁₇N₁₄H₁₂ at 3.048 g/cm³", "family": "covalent amorphous films", "design": {"base": "C", "second": "H", "second_percent": 12, "third": "Si", "third_percent": 17, "fourth": "N", "fourth_percent": 14, "packing": 103}, "nominal_atomic_percent": {"C": 57.0, "H": 12.0, "N": 14.0, "Si": 17.0}, "method": "One cell of this glass, which learned potentials quenched from the melt and DFT then relaxed. One cell's values scatter about the glass's. Springs hindered gas molecules from forming while it was hot, and where there is Si they also hinder any O from bonding to C or H. The density is an input. So fast a quench leaves far more dangling bonds than a real film has, and the composition may really crystallise or unmix. VASP then calculated the cells in r²SCAN+rVV10 at one k-point, without spin. A cell counts as relaxed if no force is over 0.15 eV/Å. A learned potential proposes how the ions follow a strain or a field, and directions in which it slides are pinned. That can leave one cell's modulus a fifth too high. The moduli are Voigt's averages, an upper bound. Neighbours are counted within 0.4 Å of the sum of their covalent radii but not across four-membered rings, and their means are over the atoms other than hydrogen. The mean bond length averages each kind of bond's median, and leaves out bonds to hydrogen. The formation energy is from the elements' crystals and molecules, whose runs had their own cutoff and k-meshes, with no correction. The electrons' responses are plain r²SCAN's. The spectrum is of independent electrons on a finer mesh, with the empty bands raised by HSE06's shift. The index is at 633 nm, from ε∞ in a finite field, with that spectrum's dispersion. A defect's absorption can pull a cell's index below √ε∞.", "check_against_measurements": {"summary": "Against measurements on deposited films, at their measured densities, this method's mean error, and its root-mean-square error in a change, were: Young's modulus 15% high and 31% (9 cases, and 4 with no value); index 31% high and 76% (10 cases, and 7 with no value); dielectric constant κ 4% low and 23% (13 cases, and 1 with no value). Over amorphous materials of all sorts, they were 1% high and 2% for 50 bond lengths, and 1% high and 13% for 53 coordination numbers. The index did no better than predicting no change. No formation energy or thermal conductivity was compared.", "properties": {"Young's modulus": {"bar": "missed, with an error in a change of 31%, against a bar of 22% and 143% for predicting no change", "least_change_taken_as_resolved": "37%"}, "dielectric constant κ": {"bar": "missed, with an error in a change of 23%, against a bar of 15% and 40% for predicting no change", "least_change_taken_as_resolved": "27%"}, "mean bond length": {"bar": "missed, with an error in a change of 2.7% among films, against a bar of 2% and 22% for predicting no change", "least_change_taken_as_resolved": "4%"}, "mean coordination number": {"bar": "missed, with an error in a change of 13% (15% among films), against a bar of 10% and 69% for predicting no change", "least_change_taken_as_resolved": "17%"}}, "failed": {"refractive index": "an error in a change of 76%, against a bar of 3.5% and 18% for predicting no change"}}, "caution": "Some of these results are doubtful; see the notes after them.", "atoms_in_the_cell": {"C": 62, "H": 13, "N": 15, "Si": 19}, "density_g_per_cm3": 3.048, "youngs_modulus_gpa": 365.02, "mean_coordination": 3.594, "mean_bond_length_angstrom": 1.639, "formation_energy_ev_per_atom": 0.144, "pressure_gpa": 15.999, "bulk_modulus_gpa": 258.057, "shear_modulus_gpa": 144.362, "hse06_gap_between_levels_at_gamma_ev": 1.039, "failures": ["It gave no response to a field. Its ε∞ was very uneven or far too large, as a level in the gap can make it, and is left out."], "structure_from_the_learned_potential": {"cubic_cell_side_angstrom": 9.352, "positions_angstrom": {"C": [[1.332, 4.764, 5.406], [1.131, 8.59, 6.903], [2.665, 4.014, 1.867], [9.264, 2.869, 5.108], [0.793, 1.244, 2.506], [8.73, 1.686, 2.466], [1.852, 2.037, 2.967], [5.103, 8.881, 4.789], [1.301, 7.329, 6.352], [4.099, 7.942, 4.68], [1.414, 7.596, 9.166], [0.114, 6.779, 5.89], [3.541, 0.275, 6.929], [2.165, 0.463, 0.716], [5.613, 8.41, 2.691], [2.424, 2.61, 5.708], [5.757, 0.2, 3.682], [9.275, 9.176, 7.002], [1.404, 1.451, 7.424], [7.153, 0.606, 4.0], [9.173, 8.958, 1.061], [0.976, 7.236, 2.983], [1.214, 3.381, 5.277], [8.575, 5.13, 4.252], [0.166, 5.203, 2.128], [4.155, 8.202, 2.313], [2.538, 6.697, 6.17], [1.283, 6.05, 2.358], [7.992, 0.526, 2.907], [1.607, 3.347, 2.611], [8.266, 6.919, 0.147], [2.487, 5.339, 5.934], [8.848, 7.422, 3.15], [8.801, 1.704, 5.713], [4.441, 1.246, 7.764], [6.885, 0.237, 6.373], [3.721, 4.565, 6.303], [5.626, 8.923, 6.05], [5.021, 2.611, 5.196], [3.152, 1.486, 3.361], [8.219, 8.625, 2.187], [2.143, 0.121, 7.559], [3.761, 3.271, 5.595], [7.585, 0.981, 5.278], [8.275, 3.655, 4.297], [3.416, 7.522, 3.474], [3.898, 7.302, 5.992], [4.458, 8.403, 6.885], [8.131, 7.23, 6.37], [3.568, 5.996, 3.198], [7.951, 8.634, 6.993], [1.987, 2.755, 7.326], [0.192, 5.593, 5.156], [0.994, 0.297, 1.55], [8.468, 3.111, 2.827], [0.336, 3.838, 2.428], [1.947, 8.014, 3.661], [2.647, 5.558, 2.056], [2.29, 8.834, 8.96], [0.039, 7.785, 0.272], [0.174, 1.196, 6.839], [8.328, 5.943, 3.069]], "H": [[8.713, 4.54, 6.529], [2.151, 1.486, 0.308], [5.892, 7.571, 3.359], [3.313, 8.481, 8.974], [2.202, 3.863, 0.896], [7.603, 3.445, 2.246], [4.097, 7.547, 1.458], [7.655, 8.531, 8.036], [3.832, 2.045, 8.139], [7.367, 6.986, 5.628], [1.354, 7.055, 8.217], [3.139, 5.46, 4.045], [8.637, 7.811, 4.138]], "N": [[5.913, 8.592, 9.34], [1.939, 4.921, 8.718], [9.184, 2.835, 9.171], [4.697, 1.531, 1.245], [6.046, 6.129, 7.694], [6.013, 6.093, 1.582], [7.039, 4.472, 0.178], [8.682, 4.659, 7.543], [5.35, 3.603, 2.659], [4.511, 3.86, 9.147], [5.958, 5.317, 4.774], [6.693, 3.235, 6.945], [7.043, 1.703, 9.136], [1.646, 8.988, 4.456], [4.08, 6.439, 9.056]], "Si": [[5.801, 1.773, 6.669], [6.567, 3.715, 5.242], [3.519, 0.478, 1.906], [2.78, 0.786, 5.102], [5.077, 5.818, 6.156], [5.309, 5.302, 3.105], [5.077, 7.557, 8.32], [8.535, 1.452, 0.579], [0.737, 3.866, 8.2], [7.764, 5.541, 1.324], [7.842, 6.156, 7.872], [5.475, 5.279, 9.319], [4.294, 3.228, 1.366], [7.587, 3.272, 8.447], [2.528, 6.209, 0.316], [6.689, 7.862, 1.35], [5.552, 0.912, 9.234], [4.913, 2.023, 3.492], [3.213, 3.991, 8.018]]}}, "structure_relaxed_by_dft": {"cubic_cell_side_angstrom": 9.352, "positions_angstrom": {"C": [[1.351, 4.776, 5.376], [1.158, 8.622, 6.873], [2.695, 4.029, 1.878], [9.284, 2.897, 5.11], [0.812, 1.244, 2.468], [8.748, 1.666, 2.516], [1.883, 2.036, 2.923], [5.139, 8.84, 4.778], [1.313, 7.339, 6.365], [3.98, 8.064, 4.695], [1.405, 7.629, 9.137], [0.123, 6.778, 5.904], [3.576, 0.291, 6.898], [2.194, 0.453, 0.683], [5.6, 8.384, 2.686], [2.495, 2.584, 5.396], [5.756, 0.187, 3.667], [9.291, 9.212, 7.016], [1.48, 1.491, 7.385], [7.134, 0.609, 3.987], [9.175, 8.979, 1.067], [0.902, 7.18, 2.96], [1.251, 3.353, 5.269], [8.547, 5.19, 4.263], [0.197, 5.108, 1.857], [4.155, 8.166, 2.308], [2.541, 6.696, 6.201], [1.228, 6.007, 2.297], [7.99, 0.524, 2.928], [1.636, 3.341, 2.604], [8.252, 6.958, 0.156], [2.484, 5.334, 5.958], [8.802, 7.443, 3.193], [8.808, 1.697, 5.693], [4.447, 1.246, 7.745], [6.893, 0.242, 6.353], [3.68, 4.518, 6.334], [5.675, 8.838, 6.018], [5.045, 2.567, 5.202], [3.17, 1.444, 3.283], [8.227, 8.625, 2.195], [2.18, 0.146, 7.506], [3.715, 3.223, 5.575], [7.603, 0.963, 5.261], [8.29, 3.691, 4.307], [3.369, 7.534, 3.472], [3.887, 7.314, 5.994], [4.462, 8.409, 6.872], [8.148, 7.231, 6.388], [3.55, 6.014, 3.233], [7.968, 8.651, 6.991], [1.922, 2.696, 7.788], [0.225, 5.621, 5.15], [1.013, 0.314, 1.509], [8.488, 3.118, 2.823], [0.354, 3.822, 2.353], [1.887, 7.976, 3.623], [2.638, 5.557, 2.096], [2.293, 8.846, 8.917], [0.032, 7.818, 0.262], [0.165, 1.221, 6.806], [8.146, 6.031, 3.239]], "H": [[8.823, 4.484, 6.592], [2.205, 1.484, 0.285], [5.918, 7.548, 3.348], [3.312, 8.477, 8.904], [2.241, 3.898, 0.902], [7.596, 3.415, 2.258], [4.116, 7.491, 1.464], [7.649, 8.57, 8.033], [3.854, 2.077, 8.065], [7.369, 6.99, 5.661], [1.344, 7.054, 8.213], [3.155, 5.468, 4.089], [8.696, 7.926, 4.163]], "N": [[5.896, 8.598, 9.336], [1.923, 4.972, 8.767], [9.092, 2.823, 9.251], [4.719, 1.531, 1.243], [6.041, 6.126, 7.72], [6.005, 6.095, 1.586], [7.04, 4.499, 0.195], [8.708, 4.656, 7.589], [5.371, 3.609, 2.674], [4.514, 3.871, 9.168], [5.905, 5.289, 4.794], [6.701, 3.253, 6.962], [6.999, 1.701, 9.128], [1.551, 8.994, 4.369], [4.079, 6.436, 9.05]], "Si": [[5.82, 1.779, 6.675], [6.555, 3.705, 5.245], [3.548, 0.434, 1.855], [2.866, 0.661, 5.021], [5.03, 5.804, 6.163], [5.3, 5.316, 3.121], [5.066, 7.564, 8.312], [8.469, 1.431, 0.604], [0.707, 3.88, 8.383], [7.785, 5.549, 1.385], [7.841, 6.147, 7.896], [5.48, 5.281, 9.332], [4.317, 3.221, 1.377], [7.554, 3.279, 8.477], [2.535, 6.246, 0.337], [6.692, 7.86, 1.331], [5.517, 0.909, 9.211], [4.914, 2.014, 3.497], [3.18, 3.981, 8.07]]}}, "notes_on_the_results": {"known_limit": "A later test found that the cells of amorphous C₅₇Si₁₇N₁₄H₁₂ at 3.048 g/cm³ (a packing of 103) have partly unmixed. On average, C is 76% of the atoms in a cell's richer half and 32% in the other, where a random mix would give about 65% and 49%. The means over the cells may therefore depend on their size, and needn't be a uniform film's. "}, "run_times": ["melt and quenches on learned NEPs in LAMMPS, and an anneal on PET-MAD-S 1.6, 6 runs (107 to 109 atoms): 6,045 to 7,665 s each on 4 vCPUs (AMD EPYC).", "r²SCAN+rVV10 relaxation in VASP, 6 runs (107 to 109 atoms): 328 to 674 s each on 16 vCPUs (AMD EPYC).", "r²SCAN response to a field in VASP, with no result, 2 runs: 92 to 1,796 s each on 16 vCPUs (AMD EPYC).", "r²SCAN+rVV10 elastic constants in VASP, 6 runs (107 to 109 atoms): 489 to 1,489 s each on 16 vCPUs (AMD EPYC).", "HSE06 levels in VASP, 4 runs (107 to 109 atoms): 68 to 360 s each on 16 vCPUs (AMD EPYC).", "r²SCAN optical spectrum in VASP, 4 runs (107 to 109 atoms): 297 to 454 s each on 16 vCPUs (AMD EPYC).", "r²SCAN response to a field in VASP, 2 runs (107 to 109 atoms): 914 to 1,004 s each on 16 vCPUs (AMD EPYC).", "r²SCAN+rVV10 force constants in VASP, 2 runs (107 to 109 atoms): 511 to 586 s each on 16 vCPUs (AMD EPYC)."]}